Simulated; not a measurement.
{"formula": "Ba8In3Ga2", "space_group": "Cmmm", "property": "relaxed structure and formation energy", "method": {"name": "r²SCAN", "program": "dft", "known_error": "On alloys and other crystals with few anions or none in our tests, it missed measured formation enthalpies by 0.05 eV per atom and volumes by 1.5% on average. Its competing phases and elements may have used any of our builds. Put on one zero, their energies agreed within 0.13 meV per atom in nine of ten, but about one magnetic run in fifty ended in another state."}, "notes": ["A learned potential took the relaxation's first steps, and DFT finished it. No distortion of lower symmetry was looked for, except any that an order of spins or orbitals brings, so the crystal may be unstable against one.", "The hull is built from a list of measured and predicted phases of these elements, in the same method. Most of those were relaxed by a learned potential and then loosely by DFT, which in a few left the potential's cell as it was.", "The states at the Fermi level are averaged over about 0.1 eV.", "A label such as Ba1 counts that element's sites, in the structure's order.", "The formation energy is relative to bcc Ba, tetragonal In and α-Ga.", "Our list of phases has no other structure of this formula, so none was compared."], "caution": "Some of these results are doubtful; see the notes after them.", "structure": {"cell": {"a": 11.744, "b": 16.886, "c": 5.866}, "sites": [["Ba", "4i", 0, 0.1297, 0], ["Ba", "4i", 0, 0.3672, 0], ["Ba", "8q", 0.2483, 0.3692, 0.5], ["In", "2c", 0.5, 0, 0.5], ["In", "4g", 0.2565, 0, 0], ["Ga", "4j", 0, 0.25, 0.5]], "relaxed_in": "r²SCAN", "before_relaxation": {"source": "a calculated one from the Alexandria database", "space_group": "Cmmm", "cell": {"a": 11.779, "b": 16.897, "c": 5.886}, "sites": [["Ba", "4i", 0, 0.1286, 0], ["Ba", "4i", 0, 0.3674, 0], ["Ba", "8q", 0.2487, 0.3699, 0.5], ["In", "2c", 0.5, 0, 0.5], ["In", "4g", 0.2563, 0, 0], ["Ga", "4j", 0, 0.251, 0.5]]}}, "values": {"formation_energy_eV_per_atom": -0.364, "energy_above_hull_meV_per_atom": 91, "cohesive_energy_eV_per_atom": 2.61, "band_gap_eV": 0.0, "states_at_fermi_level_per_eV_per_atom": 0.79, "unenhanced_sommerfeld_coefficient_mJ_per_K2_per_mol_of_atoms": 1.86, "density_g_per_cm3": 4.52, "volume_Å3_per_atom": 44.74, "magnetic_order": "ferrimagnetic", "kind_of_order_is_decided_in_this_method": true, "net_moment_μB_per_formula_unit": 2.24, "dimensions_of_bonding": 3, "is_polar": false, "nearest_neighbours_Å": {"Ba–Ga": 3.54, "Ba–In": 3.63}, "neighbours": {"Ba1": "2 Ga at 3.57 Å, 2 In at 3.72 Å and 6 Ba (1 at 4.01, 4 at 4.16 and 1 at 4.38 Å)", "Ba2": "2 Ga at 3.54 Å, 4 In (2 at 3.63 and 2 at 3.69 Å) and 5 Ba (1 at 4.01 and 4 at 4.14 Å)", "Ba3": "2 Ga at 3.54 and 3.58 Å, 3 In (1 at 3.66 and 2 at 3.67 Å) and 6 Ba at 4.03 to 4.42 Å", "In1": "8 Ba (4 at 3.66 and 4 at 3.69 Å)", "In2": "8 Ba (2 at 3.63, 4 at 3.67 and 2 at 3.72 Å)", "Ga": "8 Ba (4 at 3.54, 2 at 3.57 and 2 at 3.58 Å) [cube]"}, "lowest_mixture_of_other_formulas": [{"formula": "Ba28In11", "space_group": "Imm2", "share_of_atoms": 0.479, "formation_energy_eV_per_atom": -0.395, "structure_is_by_analogy": true}, {"formula": "Ba8Ga7", "space_group": "P2_13", "share_of_atoms": 0.33, "formation_energy_eV_per_atom": -0.468, "structure_is_from": "the Materials Project"}, {"formula": "BaIn", "space_group": "Cmcm", "share_of_atoms": 0.191, "formation_energy_eV_per_atom": -0.579, "structure_is_from": "the Materials Project"}], "energy_above_that_mixture_meV_per_atom": 91}, "notes_on_the_results": {"notes": ["DFT often gives a metal weak moments that the real one lacks, so this one's may not be real."]}, "run_times": {"relaxation_and_ground_state": ["The learned potential PET-MAD, first guess at the structure, which DFT may not use (13 atoms): 11 s on 4 vCPUs (Intel Xeon).", "r²SCAN single point, 10 runs (13 atoms): from 14 s (54 k-points, light settings) to 2.1 min (54 k-points, spin-polarised, light settings) on 4 vCPUs, summing to 13 min.", "r²SCAN single point, 24 runs (spin-polarised, light settings): from 14 s (13 atoms, 72 k-points) to 1.7 min (26 atoms, 54 k-points) on 16 vCPUs, summing to 15 min.", "r²SCAN relaxation, 2 runs (13 atoms, spin-polarised): 33 s (144 k-points, 2 steps) and 47 s (80 k-points, 6 steps) on 16 vCPUs (AMD EPYC).", "r²SCAN single point with band energies, 2 runs (13 atoms, 144 k-points, spin-polarised): 46 s (bands at 49 k-points) and 47 s (bands at 86 k-points) on 16 vCPUs (AMD EPYC).", "Together these used 5.6 vCPU-hours."]}}